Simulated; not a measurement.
{"material": "amorphous Sn₆₃In₂₄Ga₁₃ oxide", "nominal_atomic_percent": {"Ga": 4.62, "In": 8.53, "O": 64.48, "Sn": 22.38}, "how_its_cells_were_made": "The learned potential PET-MAD-S 1.6 cooled 6 melts of about 101 atoms (starting temperature 3600 to 4200 K) at 79 to 92 K/ps, with its pressure corrected to DFT's, to 45% of their starting temperature, and then to 300 K in a few ps. VASP, in r²SCAN+rVV10 without spin, then relaxed each glass's atoms and volume at 0 K. Springs kept the hot anions from pairing. So fast a quench leaves more disorder than a real glass has, and the composition may really crystallise or unmix.", "cell": "Number 5 of 6. One cell's values scatter about the glass's.", "atoms_in_the_cell": {"Ga": 5, "In": 9, "O": 65, "Sn": 22}, "structure": {"method": "A learned potential's quench, last relaxed in r²SCAN+rVV10 by our DFT code.", "cubic_cell_side_angstrom": 10.89, "positions_angstrom": {"Ga": [[8.67, 0.52, 4.13], [4.88, 5.55, 9.46], [4.56, 6.71, 5.22], [1.55, 8.06, 5.09], [10.54, 6.08, 3.66]], "In": [[2.17, 5.29, 7.0], [8.07, 9.73, 8.45], [0.26, 10.85, 6.41], [8.17, 4.86, 10.71], [9.65, 3.75, 5.97], [8.15, 0.24, 0.92], [2.92, 10.84, 0.33], [10.12, 7.48, 7.11], [0.09, 10.05, 2.62]], "O": [[2.9, 9.39, 9.18], [6.52, 0.51, 8.18], [4.57, 10.74, 3.54], [9.89, 3.71, 9.45], [8.96, 3.54, 1.44], [5.46, 8.02, 4.31], [6.01, 8.53, 8.75], [7.25, 0.09, 2.88], [9.07, 5.51, 7.01], [9.27, 4.79, 4.19], [0.68, 2.78, 3.05], [9.67, 6.73, 2.19], [2.11, 6.1, 10.79], [10.21, 10.43, 4.51], [7.76, 7.15, 0.37], [3.01, 9.15, 4.6], [1.24, 5.59, 2.65], [8.19, 8.3, 4.24], [3.68, 0.61, 7.46], [3.25, 3.35, 6.5], [9.71, 8.42, 9.02], [6.77, 5.44, 9.08], [9.97, 5.94, 10.57], [9.55, 0.94, 2.41], [6.32, 3.74, 6.35], [0.06, 6.9, 5.23], [6.46, 1.59, 0.72], [7.03, 5.73, 2.72], [6.25, 4.29, 0.59], [3.71, 6.87, 2.52], [3.1, 3.1, 3.87], [1.09, 0.48, 1.28], [8.47, 2.67, 7.47], [10.65, 1.94, 5.8], [4.8, 5.22, 4.17], [1.79, 3.99, 8.62], [1.01, 8.24, 3.16], [2.82, 6.72, 5.66], [1.01, 1.38, 8.19], [8.17, 8.29, 6.96], [0.88, 8.9, 6.66], [3.01, 9.07, 1.44], [0.82, 6.45, 8.33], [6.07, 8.52, 1.87], [8.17, 2.35, 4.63], [0.84, 8.28, 0.12], [9.29, 9.22, 1.55], [4.93, 10.18, 10.59], [3.81, 4.27, 1.24], [3.95, 1.63, 1.57], [3.47, 1.54, 9.98], [6.0, 6.76, 6.39], [5.14, 9.59, 6.48], [9.53, 0.15, 7.79], [2.06, 0.73, 5.27], [5.26, 1.53, 5.39], [1.08, 3.46, 0.51], [4.54, 3.73, 9.25], [9.65, 1.24, 10.6], [0.82, 4.36, 5.66], [7.58, 10.78, 5.6], [3.59, 6.39, 8.41], [4.98, 6.68, 0.07], [7.69, 9.71, 10.47], [5.98, 3.1, 3.23]], "Sn": [[7.91, 3.83, 3.11], [10.64, 2.12, 1.27], [2.17, 7.6, 9.33], [9.98, 1.85, 8.7], [2.84, 2.3, 8.27], [7.92, 7.65, 2.45], [0.6, 4.87, 9.93], [4.28, 8.84, 2.94], [2.17, 3.86, 2.22], [1.88, 7.28, 1.62], [4.82, 10.17, 8.53], [5.19, 5.6, 1.88], [4.76, 3.45, 5.02], [6.1, 8.44, 10.74], [4.88, 2.74, 0.08], [7.03, 1.61, 6.53], [1.46, 2.6, 4.98], [3.86, 10.81, 5.49], [6.85, 8.79, 5.6], [9.71, 7.91, 0.02], [5.64, 1.21, 2.57], [7.14, 5.41, 7.17]]}}, "density": {"method": "The volume that VASP's r²SCAN+rVV10 gave after the learned potential's quench.", "known_error": "It was 4% from the measured density (root mean square) in 45 oxide glasses and dense films.", "g_per_cm3": 6.47}, "thermal_conductivity": {"method": "Calculated by the harmonic theory of Allen and Feldman, in r²SCAN+rVV10 without spin, by our plane-wave PAW DFT code. That relaxed the cell's atoms again at its volume, to 0.003 eV/Å, and found its force constants by perturbation theory, at 500 eV and Γ. They were interpolated to 4×4×4 wavevectors, with the long-ranged forces of the Born charges. A mode's diffusivity sums its couplings to the others by the heat flux, and we gave that sum's delta function a Gaussian's standard deviation of 1 meV, which is four spacings of the lower half of the modes. The modes have Bose–Einstein statistics, and the structure is frozen at every temperature. Anharmonicity, the long free paths of sound waves, any electrons' heat and a film's interfaces are left out.", "known_error": "It usually reads low, and it failed its check on films. For about 55 bulk oxide glasses at room temperature, it gave a median 0.8 of the measured value, and 0.65 to 1.1 for eight in ten. About a quarter of those were measured as diffusivities, which we multiplied by our own heat capacities. For 19 oxide and nitride films the median was 0.8 too, but that range was 0.5 to 1.6, and it predicted the changes between one laboratory's films no better than assuming none. In–Zn and In–Ga–Zn oxides read 0.45 to 0.75, and no oxide of Hf or Zr could be checked. Other temperatures are nearly unchecked, and the cold values can be much lower still, as Si₃N₄'s was at 100 K.", "at_300_k_w_per_m_k": 0.788, "along_x_y_and_z_at_300_k_w_per_m_k": [0.795, 0.808, 0.763], "by_temperature_w_per_m_k": {"100 K": 0.437, "150 K": 0.578, "200 K": 0.674, "250 K": 0.741, "300 K": 0.788, "400 K": 0.846, "500 K": 0.878, "600 K": 0.897}}, "dielectric_response": {"method": "Perturbation theory in r²SCAN+rVV10 by our DFT code, on a shifted 2×2×2 mesh, with the ions' part from the harmonic modes at Γ. One soft mode can dominate that part in a cell.", "known_error": "These weren't themselves checked against measurements. In 356 oxide cells both constants were a median 2% above those of a method in VASP, whose static constant erred by about 25% against measured oxides. That one was 1.6 to 1.8 times too high for five of nine films with much La or Zr, and only 0.4 to 0.6 of the four highest measured constants, those of Nb₂O₅, SrTa₂O₆, LaLuO₃ and a bismuth borate.", "electronic_dielectric_constant": 4.27, "static_dielectric_constant": 14.3, "mean_born_charges_e": {"Ga": 3.07, "In": 3.39, "O": -2.08, "Sn": 4.05}}, "run_times": ["r²SCAN+rVV10 relaxation, perturbation theory with a field and Allen–Feldman sums in our DFT code (101 atoms): 725 s on 16 vCPUs (AMD EPYC)."]}